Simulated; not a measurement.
{"formula": "BaPd5Sn3", "space_group": "Cmcm", "property": "band gap", "method": {"name": "HSE06, without phonons or spin–orbit coupling", "program": "dft", "known_error": "In our tests HSE06 closed several narrow gaps, of up to 0.3 eV, and an optical one of 0.75 eV. A zero can also be false where the real crystal has a lower symmetry."}, "values": {"band_gap_eV": 0.0, "band_gap_with_spin_orbit_eV": null}, "structure": {"cell": {"a": 4.184, "b": 13.773, "c": 13.538}, "sites": [["Ba", "4c", 0, 0.1647, 0.25], ["Pd", "4a", 0, 0, 0], ["Pd", "8f", 0, 0.1924, 0.5702], ["Pd", "8f", 0, 0.4552, 0.1443], ["Sn", "4c", 0, 0.8937, 0.25], ["Sn", "8f", 0, 0.3778, 0.5372]], "relaxed_in": "r²SCAN", "starting_structure": "a calculated one from the Alexandria database"}, "ground_state": {"method": "r²SCAN", "program": "dft", "energy_above_hull_meV_per_atom": 1, "band_gap_eV": 0.0, "band_gap_with_spin_orbit_eV": 0.0, "magnetic_order": "none"}, "notes_on_the_results": {"notes": ["HSE06 with spin–orbit coupling wasn't run, since so plain a metal would have no gap with it either."]}, "run_times": {"this_property": ["HSE06 single point with band energies (18 atoms, 40 k-points, bands at 10 k-points): 70 s on 32 vCPUs (Intel Xeon)."]}}